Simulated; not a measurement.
{"formula": "RbNa2YCl6", "space_group": "R3", "property": "Bader charges", "method": {"name": "r²SCAN+rVV10, with Bader's analysis of the density", "program": "our DFT code", "known_error": "In our tests on over 100 crystals, our DFT code's and VASP's mean charges of an element differed by 0.01 e in the median, and by about 0.3 e at most, in perchlorates, where our DFT code's match a calculation with all the electrons."}, "notes": ["A Bader charge is not an oxidation state: in a salt it's usually smaller, and in an alloy it also counts how the atoms share the space.", "Our own script averages the atoms' charges, and gives any maximum of the density on a bond between two like atoms of a non-metal or metalloid to those atoms.", "The remaining notes are on the crystal's structure and ground state.", "The gap of a halide in r²SCAN+rVV10 is typically 25 to 35% too narrow, by our tests."], "structure": {"cell": {"a": 7.098, "c": 19.275}, "sites": [["Rb", "3a", 0, 0, 0], ["Na", "3a", 0, 0, 0.2048], ["Na", "3a", 0, 0, 0.7224], ["Y", "3a", 0, 0, 0.5278], ["Cl", "9b", 0.0137, 0.3421, 0.1247], ["Cl", "9b", 0.0974, 0.7451, 0.284]], "relaxed_in": "r²SCAN+rVV10", "starting_structure": "a calculated one from the Alexandria database"}, "values": {"mean_charges_e": {"Rb": 0.87, "Na": 0.88, "Y": 2.19, "Cl": -0.81}, "mean_basin_volumes_Å3": {"Rb": 28.2, "Na": 9.3, "Y": 14.2, "Cl": 35.9}}, "ground_state": {"method": "r²SCAN+rVV10", "program": "our DFT code", "energy_above_hull_meV_per_atom": 36, "magnetic_order": "none"}, "run_times": {"this_property": ["Our DFT code, r²SCAN+rVV10 single point with Bader charges (10 atoms, 162 k-points): 48 s on 4 vCPUs (Intel Xeon)."]}}